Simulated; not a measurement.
{"formula": "Ra2ZrTiO6", "space_group": "Fm-3m", "property": "refractive index and optical absorption", "method": {"name": "r²SCAN by independent particles, moved to HSE06's gap, without excitons, local fields, phonons or spin–orbit coupling", "program": "dft", "known_error": "In our tests on 54 crystals with direct gaps over 1.2 eV, it missed the refractive index measured below the gap by 3% on average, while Abbe numbers were about a quarter too high, and absorption near the edge was often only half the measured."}, "notes": ["The onsets share the error of HSE06's gap. In our tests on 25 oxides of early transition metals to which it gave 2 to 4 eV, HSE06 missed the measured gap, mostly an edge of absorption, by 0.4 eV on average, and was usually too wide.", "The remaining notes are on the crystal's structure and ground state.", "Nearly all the compounds of Ra from which the hull is built are copies of like elements' compounds, so a missing competing phase is likelier than usual.", "The gap in r²SCAN is typically 20 to 30% too narrow, by our tests.", "With spin–orbit coupling a gap in r²SCAN is usually too narrow, so it needn't be nearer the real one than the gap without."], "caution": "Some of these results are doubtful; see the notes after them.", "values": {"refractive_index_at_long_wavelengths": 2.18, "electronic_permittivity": 4.75, "refractive_index_at_589_nm": 2.25, "abbe_number": 23, "onset_of_direct_absorption_at_1_per_μm_eV": 3.9, "onset_above_band_gap_eV": 0.06, "onset_of_direct_absorption_at_10_per_μm_eV": 4.28, "direct_absorption_at_589_nm_per_μm": 0, "efficiency_of_an_ideal_solar_cell_0.5_μm_thick_by_direct_absorption_percent": 0.1}, "structure": {"cell": {"a": 8.286}, "sites": [["Ra", "8c", 0.25, 0.25, 0.25], ["Zr", "4a", 0, 0, 0], ["Ti", "4b", 0.5, 0.5, 0.5], ["O", "24e", 0.2572, 0, 0]], "relaxed_in": "r²SCAN", "starting_structure": "a guess, made by putting other elements into another crystal's structure, with its cell estimated from like compounds, by learned potentials and a fit to DFT's volumes"}, "ground_state": {"method": "r²SCAN", "program": "dft", "energy_above_hull_meV_per_atom": 9, "magnetic_order": "none"}, "notes_on_the_results": {"notes": ["Every transition is moved up by 1.06 eV, which makes the least direct gap 3.84 eV, as in HSE06. That is also its band gap.", "The transition across r²SCAN's least direct gap, at Γ, is forbidden or nearly so: its Kane energy 2|p|²/m is under 0.01 eV. The first transition at that point whose mean Kane energy is 1 eV or more lies 0.05 eV higher.", "Up to 11 eV, the mean ε₂, smoothed by 0.1 eV, has peaks of 6.4 at 5.4 eV, 5.9 at 7.1 eV and 5.4 at 10.4 eV.", "Spin–orbit coupling, which is left out, narrows the least direct gap by 0.16 eV, and may move the onsets by as much."]}, "run_times": {"this_property": ["HSE06 single point (10 atoms, 4×4×4 k-mesh): 12 s on 16 vCPUs (Intel Xeon).", "r²SCAN single point with independent-particle optics, 2 runs (10 atoms, 5×5×5 k-mesh): 15 s (1 k-point for the optics, 37 empty bands) and 1.8 min (51 empty bands, k·p interpolation between the k-points) on 4 vCPUs (Intel Xeon).", "Together these used 11 vCPU-minutes."]}}